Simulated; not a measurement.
{"formula": "RbVCl3", "space_group": "P6_3/mmc", "property": "dielectric response", "method": {"name": "r²SCAN+U+rVV10 (U = 1 eV on V) finite displacements for the vibrations and the Born charges, by forces and Berry phases, and HSE06 perturbation theory for the electronic permittivity, at 0 K, in its magnetic order and averaged over that order's domains", "program": "dft", "known_error": "In our tests of this method on magnetic insulators in which HSE06 gave a value, most of them with a U, the electronic permittivity was typically 5% from the measured one (12 crystals, whose mean errors reached 10%), and the static one typically 7% (15, many measured at room temperature, whose mean errors reached 21%)."}, "notes": ["Perturbation theory here doesn't take r²SCAN with spin, so the electronic permittivity is HSE06's, on the same structure.", "The indices and the reflectance, at normal incidence, hold well below the gap and above the vibrations, and the polarisability is by Clausius and Mossotti's relation. A single permittivity is a mean over directions, and the single index and the reflectance follow from the mean electronic permittivity. The principal indices are listed lowest first, and the birefringence is their spread.", "Tensors have x along a and y in the plane of a and b, and a Born tensor is that of the atom at its site's listed position, with a row for each direction of the field.", "The listed frequencies are harmonic, at Γ and transverse, with each degenerate set given once. Stability away from Γ wasn't calculated.", "The remaining notes are on the crystal's structure and ground state.", "In our tests on five chlorides and bromides, the gap in r²SCAN with a U was up to 1.5 eV too narrow.", "r²SCAN+U+rVV10 can choose the wrong magnetic order, or give one to a crystal that really has none."], "structure": {"cell": {"a": 6.988, "c": 5.953}, "sites": [["Rb", "2c", "1/3", "2/3", 0.25], ["V", "2a", 0, 0, 0], ["Cl", "6h", 0.8361, 0.6722, 0.25]], "relaxed_in": "r²SCAN+U+rVV10 (U = 1 eV on V)", "starting_structure": "a measured one from the Crystallography Open Database"}, "values": {"static_permittivity": 6.77, "electronic_permittivity": 2.93, "ionic_permittivity": 3.84, "refractive_index": 1.71, "principal_refractive_indices": [1.672, 1.672, 1.788], "birefringence": 0.115, "reflectance_below_the_gap": 0.069, "electronic_polarisability_Å3_per_formula_unit": 11.8, "static_permittivity_tensor": [[5.74, 0, 0], [0, 5.74, 0], [0, 0, 8.84]], "electronic_permittivity_tensor": [[2.8, 0, 0], [0, 2.8, 0], [0, 0, 3.2]], "born_charges_e": [{"site": "Rb", "mean": 1.33, "tensor": [[1.36, 0, 0], [0, 1.36, 0], [0, 0, 1.25]]}, {"site": "V", "mean": 1.56, "tensor": [[1.3, 0, 0], [0, 1.3, 0], [0, 0, 2.08]]}, {"site": "Cl", "mean": -0.96, "tensor": [[-0.61, 0, 0], [0, -1.17, 0], [0, 0, -1.11]]}], "infrared_active_frequencies_cm-1": [48, 73, 158, 258, 310], "permittivity_that_each_adds": [1.53, 1.66, 0.06, 0.35, 0.24], "other_optical_frequencies_cm-1": [46, 48, 61, 120, 135, 137, 169, 184, 222, 225, 251, 274, 321], "highest_polar_longitudinal_frequency_cm-1": 331}, "ground_state": {"method": "r²SCAN+U+rVV10", "program": "dft", "energy_above_hull_meV_per_atom": 0, "magnetic_order": "antiferromagnetic"}, "notes_on_the_results": {"notes": ["Of the 3.84 that the ions add to the mean permittivity, 1.66 comes from the vibration at 73 cm⁻¹ (kinetic energy 64% Rb, 23% Cl and 13% V), 1.53 from that at 48 cm⁻¹ (65% Rb, 23% Cl and 12% V) and 0.35 from that at 258 cm⁻¹ (67% V and 33% Cl). The polar vibrations' mean frequency, weighted by what each adds and taken over inverse squares, is 62 cm⁻¹.", "The lowest optical vibration's kinetic energy is 100% Rb, and the highest one's 55% V and 45% Cl.", "The structure's symmetry forbids piezoelectricity.", "For comparison, the crystal was relaxed again and calculated wholly in PBEsol, with a U of 2.4 eV on V, without dispersion forces. Its volume there is 0.8% larger. Its gap on the k-mesh is then 3.06 eV. That gives a mean electronic permittivity of 3.13 and a static one of 10.3, with the lowest vibration at 32 cm⁻¹. That relaxation, and any run in PBEsol with phonons or Berry phases, count in this record's times, but not in its values."]}, "run_times": {"this_property": ["r²SCAN+U+rVV10 finite-difference Γ-point phonons with their ground state (20 atoms, 24 k-points, spin-polarised): 83 s on 16 vCPUs (AMD EPYC).", "r²SCAN+U+rVV10 single point with Berry-phase polarisation, 13 runs (20 atoms, 32 k-points, spin-polarised): 9 to 30 s each on 16 vCPUs, summing to 4.0 min.", "HSE06 single point (20 atoms, 8 k-points, spin-polarised): 47 s on 16 vCPUs (Intel Xeon).", "HSE06 DFPT permittivity and Born charges with their ground state (20 atoms, 8 k-points, further k-points of its own for the field's response, spin-polarised): 3.7 min on 32 vCPUs (Intel Xeon).", "PBEsol+U single point (20 atoms, 24 k-points, spin-polarised): 18 s on 4 vCPUs (AMD EPYC).", "PBEsol+U single point (20 atoms, 80 k-points, spin-polarised): 12 s on 16 vCPUs (AMD EPYC).", "PBEsol+U relaxation (20 atoms, 24 k-points, spin-polarised, 5 steps): 12 s on 16 vCPUs (AMD EPYC).", "PBEsol+U single point with band energies, 2 runs (20 atoms, 80 k-points, spin-polarised): 17 s (bands at 38 k-points) and 22 s (bands at 58 k-points) on 16 vCPUs (AMD EPYC).", "PBEsol+U DFPT Γ-point phonons, permittivity and Born charges with their ground state (20 atoms, 16 k-points, further k-points of its own for the field's response, spin-polarised): 51 s on 16 vCPUs (AMD EPYC).", "Together these used 4.1 vCPU-hours."]}}